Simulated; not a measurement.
{"formula": "La2NCl3", "space_group": "Ibam", "property": "orbital make-up of the electronic states", "method": {"name": "r²SCAN, with Löwdin's projections of the states", "program": "our DFT code", "known_error": "In our tests on 61 crystals, our DFT code and VASP agreed within 0.05 eV on a centre and 1 point on a share nine times in ten, but another choice of orbitals often changes a share by 10 to 60% of itself, and typically moves a centre by 0.1 eV, or by 0.3 for an early metal's d and 0.7 for a metal's p."}, "notes": ["Our DFT code projects the states on free atoms' orbitals, made orthogonal by Löwdin's method, and our own script averages over energy, so counts and shares are approximate.", "A shell's centre is the mean energy of the middle 80% of its filled states, over all its element's atoms, and its marks are the means around their 10% and 90% points. Its count includes its share of the bonds, so a formally empty shell has one too.", "What a shell has below the lowest energy that is counted, as in the 2s bands of N, O and F, is left out, so its count can be short.", "Energies are from the valence-band top, and states are counted down to −12 eV. A shell may have gaps between its marks, so its centre is a mean and needn't be a level. Weight in a distant band can pull a mark far out, and the centre too.", "The shares of the highest filled and the lowest empty state are means over any states that are degenerate with them. Those within 0.3 eV can differ, since a flatter band nearby can outweigh that state.", "The rest of the states lies in shells that aren't named, such as most elements' outer s, or in no orbital, as between the atoms. Most metals' empty p shells aren't projected on, so their neighbours' counts and shares take in part of that weight.", "The d shell of La is wide enough to take in part of the neighbours' states, so its weight in the filled states can be too high.", "The f shell of La is empty in the free atom, so its count is mixed in from other states, and its weight in the filled states depends much on the projection.", "r²SCAN puts the empty f levels of La too low, so their share of the lowest empty states can be too high.", "The remaining notes are on the crystal's structure and ground state.", "The gap of a halide in r²SCAN is typically 25 to 35% too narrow, by our tests."], "caution": "The crystal's structure or ground state is in some doubt; see the notes after the results.", "values": {"filled_shells": {"La 5d": {"electrons_per_atom": 1.4, "centre_eV": -2.04, "lower_mark_eV": -6.6, "upper_mark_eV": -0.3}, "La 4f": {"electrons_per_atom": 0.2, "centre_eV": -0.99, "lower_mark_eV": -4.5, "upper_mark_eV": -0.2}, "N 2p": {"electrons_per_atom": 3.8, "centre_eV": -0.45, "lower_mark_eV": -1.2, "upper_mark_eV": -0.2}, "Cl 3p": {"electrons_per_atom": 5.4, "centre_eV": -2.8, "lower_mark_eV": -3.8, "upper_mark_eV": -1.7}}, "shares_within_0.3_eV_of_the_valence_band_top_percent": {"N 2p": 61, "La 5d": 14, "Cl 3p": 14, "La 4f": 7, "the rest": 5}, "shares_within_0.3_eV_of_the_conduction_band_bottom_percent": {"La 5d": 61, "La 4f": 31, "Cl 3p": 2, "the rest": 6}, "shares_of_the_highest_filled_state_percent": {"N 2p": 58, "Cl 3p": 20, "La 5d": 11, "La 4f": 7, "the rest": 5}, "shares_of_the_lowest_empty_state_percent": {"La 5d": 75, "La 4f": 12, "Cl 3p": 6, "the rest": 7}}, "structure": {"cell": {"a": 6.946, "b": 13.829, "c": 6.171}, "sites": [["La", "8j", 0.177, 0.0937, 0], ["N", "4a", 0, 0, 0.25], ["Cl", "4b", 0.5, 0, 0.25], ["Cl", "8j", 0.1886, 0.8031, 0]], "relaxed_in": "r²SCAN", "starting_structure": "a calculated one from the Materials Project"}, "ground_state": {"method": "r²SCAN", "program": "our DFT code", "energy_above_hull_meV_per_atom": 0, "magnetic_order": "none"}, "notes_on_the_results": {"notes": ["The remaining notes are on the crystal's structure and ground state.", "Learned potentials relaxed some other structures of this formula and put them higher, and DFT didn't calculate them, so one may still be lower."]}, "run_times": {"this_property": ["Our DFT code, r²SCAN single point with density of states (12 atoms, 5×5×5 k-mesh, 10×10×10 k-mesh for the density of states): 17 s on 16 vCPUs (AMD EPYC)."]}}